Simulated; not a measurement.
{"formula": "FePt2Cu", "space_group": "R-3m", "property": "magnetic ground state among collinear orders", "method": {"name": "r²SCAN", "program": "dft", "known_error": "On metals of V to Ni other than oxides and halides in our tests, it told rightly whether a magnet has a net moment or is an antiferromagnet in 82 of 96, made strong magnets' net moments 14% too large on average, and gave moments to 13 of 22 that have no magnetic order. Its competing phases and elements may have used any of our builds. Put on one zero, their energies agreed within 0.13 meV per atom in nine of ten, but about one magnetic run in fifty ended in another state."}, "notes": ["The moments are spins alone, and a site's is that within a sphere whose radius is about 0.4 of its atom's shortest bond.", "The values with spin–orbit coupling rest on a further run, with no atom moved and the spins started along c. All the others leave it out.", "Moments that are too large can reverse the polarisation's sign, as they do in iron.", "r²SCAN puts the magnetic metals Cr, Fe and Co too low in energy beside many of their compounds, so one that has been made can seem unstable, most of all where that element is among its competing phases.", "In our tests r²SCAN made most magnetic metals' net moments too large, a few by over half. A weak moment can be several times too large, and even a large one may not be real."], "caution": "Some of these results are doubtful; see the notes after them.", "values": {"magnetic_order": "ferromagnetic", "kind_of_order_is_decided_in_this_method": true, "net_moment_μB_per_formula_unit": 3.59, "magnetisation_T": 0.76, "site_moments_μB": {"Fe": 3.21, "Pt": 0.24}, "spin_polarisation_at_fermi_level_percent": -36, "with_spin_orbit": {"sizes_of_spin_moments_μB": {"Fe": 3.19, "Pt": 0.21}, "net_spin_moment_μB_per_formula_unit": 3.52}, "without_it_on_the_same_k_points": {"sizes_of_spin_moments_μB": {"Fe": 3.21, "Pt": 0.22}, "net_spin_moment_μB_per_formula_unit": 3.56}, "list_of_orders": [{"order": "parallel spins", "energy_meV_per_magnetic_atom": 0}, {"order": "spins opposed in none of the Fe–Fe pairs at 2.72 Å and half at 8.74 Å", "energy_meV_per_magnetic_atom": 6.2}, {"order": "spins opposed in none of the Fe–Fe pairs at 2.72 Å and all at 8.74 Å", "energy_meV_per_magnetic_atom": 13.2}, {"order": "spins opposed in 1/3 of the Fe–Fe pairs at 2.72 Å and 5/6 at 8.74 Å", "energy_meV_per_magnetic_atom": 139}]}, "structure": {"cell": {"a": 2.728, "c": 25.696}, "sites": [["Fe", "3a", 0, 0, 0], ["Pt", "6c", 0, 0, 0.2504], ["Cu", "3b", 0, 0, 0.5]], "relaxed_in": "r²SCAN", "starting_structure": "a calculated one from the Alexandria database"}, "ground_state": {"method": "r²SCAN", "program": "dft", "energy_above_hull_meV_per_atom": 125}, "notes_on_the_results": {"notes": ["By their coarse meshes of k-points, the list's energies can be several meV off.", "The polarisation is averaged over about 0.1 eV, and is negative since it favours the minority spin.", "The crystal lies 125 meV per atom above another structure of this formula, one from OQMD in space group I4/mmm.", "Another structure of this formula, one from the Materials Project in space group P4/mmm, lies 103 meV per atom below the crystal.", "This is the lowest state found from eight collinear starts. The list's distances and energies, per Fe, are from rougher runs with fewer k-points, on the structure relaxed from parallel spins. With the two compared states relaxed and with the full k-points, the best other state of short period (spins opposed in none of the pairs at 2.72 Å and all at 8.74 Å) lies 12.6 meV per Fe higher. An order that turns over less often, as with two layers up and two down, or unevenly, as with one spin in four, lies closer to parallel spins, at +7.0 meV per Fe with the full k-points, but isn't counted as the best other state. The list leaves out further states, from +251 up."]}}